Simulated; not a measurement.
{"formula": "TbNi2B2", "space_group": "C2/c", "property": "relaxed structure and formation energy", "method": {"name": "r²SCAN", "program": "our DFT code", "known_error": "On compounds of trivalent lanthanides with 4f in the core in our tests, it missed measured volumes by 1.5% and five formation enthalpies by 0.1 eV per atom on average. Its competing phases and elements may have used one too. Put on one zero, their energies agreed within 0.13 meV per atom in nine of ten, but about one magnetic run in fifty ended in another state."}, "notes": ["The hull is built from a list of measured and predicted phases of these elements, in the same method. Most of those were relaxed by a learned potential and then loosely by DFT, which in a few left the potential's cell as it was.", "The states at the Fermi level are averaged over about 0.1 eV.", "Tb is calculated as trivalent, with its 4f electrons held in the core, so their moment and levels are left out. Its PAW file is pslibrary's, regenerated with an added f projector that was set by agreement with VASP.", "Holding 4f in the core leaves false steps in formation energy from one lanthanide to the next. The energy above the hull mostly cancels these steps. A frozen 4f shell overstates the lanthanides' contraction. In our r²SCAN tests against measured cells, insulators' volumes were typically 2% too large with Pr or Nd and 1 to 2% too small with Dy to Tm, against 0.5% too large with Y, La or Lu."], "values": {"formation_energy_eV_per_atom": -0.601, "energy_above_hull_meV_per_atom": 0, "band_gap_eV": 0.0, "states_at_fermi_level_per_eV_per_atom": 0.44, "unenhanced_sommerfeld_coefficient_mJ_per_K2_per_mol_of_atoms": 1.03, "density_g_per_cm3": 8.22, "volume_Å3_per_atom": 12.04, "magnetic_order_without_4f_moments": "none", "dimensions_of_bonding": 3, "is_polar": false, "nearest_neighbours_Å": {"B–B": 1.76, "Ni–B": 2.01, "Tb–B": 2.7}, "neighbours": {"Tb": "6 B (2 at 2.70, 2 at 2.81 and 2 at 2.86 Å), 10 Ni at 2.82 to 3.32 Å and 4 Tb (2 at 3.63 and 2 at 3.73 Å) [2 more B at 3.31 Å]", "Ni": "4 B (1 at 2.01, 2 at 2.03 and 1 at 2.05 Å), 2 Ni at 2.43 and 2.56 Å and 5 Tb at 2.82 to 3.32 Å [2 more Ni at 3.19 Å]", "B": "1 B at 1.76 Å, 4 Ni (1 at 2.01, 2 at 2.03 and 1 at 2.05 Å) and 3 Tb (1 at 2.70, 1 at 2.81 and 1 at 2.86 Å)"}, "lowest_mixture_of_other_formulas": [{"formula": "Tb4NiB14", "space_group": "P4/mnc", "share_of_atoms": 0.409, "formation_energy_eV_per_atom": -0.686, "structure_is_by_analogy": true}, {"formula": "TbNi4B", "space_group": "P6/mmm", "share_of_atoms": 0.406, "formation_energy_eV_per_atom": -0.481, "structure_is_from": "the Materials Project"}, {"formula": "Tb3Ni7B2", "space_group": "P6_3/mmc", "share_of_atoms": 0.185, "formation_energy_eV_per_atom": -0.505, "structure_is_from": "the Materials Project"}], "energy_above_that_mixture_meV_per_atom": -32}, "measured": ["Measured at an unlisted temperature: a = 8.389 Å, b = 5.245 Å, c = 6.890 Å and β = 126.90° (Izvestiya Akademii Nauk SSSR, Neorganicheskie Materialy 27, 1967, 1991; COD 1510789). The relaxed volume is 0.7% smaller. In the measured cell, the relaxed fractional coordinates put every atom within 0.17 Å of its measured place.", "Measured: volume 12.12 Å³/atom (diffraction)."], "structure": {"cell": {"a": 8.383, "b": 5.29, "c": 6.795, "beta": 126.95}, "sites": [["Tb", "4e", 0, 0.1199, 0.25], ["Ni", "8f", 0.1248, 0.4056, 0.7001], ["B", "8f", 0.1711, 0.3258, 0.0265]], "relaxed_in": "r²SCAN", "before_relaxation": {"source": "a measured one from the Crystallography Open Database", "space_group": "C2/c", "cell": {"a": 8.389, "b": 5.245, "c": 6.89, "beta": 126.9}, "sites": [["Tb", "4e", 0, 0.088, 0.25], ["Ni", "8f", 0.128, 0.385, 0.699], ["B", "8f", 0.171, 0.326, 0.022]]}}, "notes_on_the_results": {"notes": ["DFT reaches this structure both by itself and after a learned potential has taken the relaxation's first steps. No distortion of lower symmetry was looked for, except any that an order of spins or orbitals brings, so the crystal may be unstable against one.", "The formation energy is relative to hcp Tb (taken without spin, though weak 5d moments would lower it by about 20 meV per atom), ferromagnetic fcc Ni and α-rhombohedral B.", "Learned potentials relaxed some other structures of this formula and put them higher, and DFT didn't calculate them. The nearest is in space group I4/mmm, and is estimated to lie about 140 meV per atom higher.", "The relaxed crystal is itself among the listed phases, one from the Materials Project, and the Materials Project or the COD lists a sample in its space group.", "No lower state came from starting with parallel or opposed spins."]}, "run_times": {"relaxation_and_ground_state": ["Our DFT code, r²SCAN single point, 4 runs (10 atoms): from 11 s (294 k-points, light settings) to 16 s (84 k-points, spin-polarised) on 4 vCPUs (AMD EPYC), summing to 56 s.", "Our DFT code, r²SCAN single point, 9 runs: from 7 s (10 atoms, 294 k-points, spin-polarised, light settings) to 18 s (20 atoms, 150 k-points, spin-polarised, light settings) on 16 vCPUs, summing to 1.7 min.", "Our DFT code, r²SCAN relaxation, 2 runs (10 atoms): 7 s (120 k-points, 5 steps) and 13 s (336 k-points, 6 steps) on 16 vCPUs (AMD EPYC).", "Our DFT code, r²SCAN single point with band energies (10 atoms, 384 k-points, bands at 490 k-points): 12 s on 16 vCPUs (AMD EPYC).", "Together these used 40 vCPU-minutes."]}}